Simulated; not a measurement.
{"formula": "VAs2O7", "space_group": "P2_1", "property": "spontaneous polarisation and its reversal", "method": {"name": "r²SCAN+U (U = 1 eV on V), with a search for a non-polar structure from which the Berry phase could be followed, at 0 K", "program": "The DFT code, with our own scripts for that search", "known_error": "The error of these figures isn't known, since our tests against measurement counted no such run."}, "notes": ["Of four far references that were found, DFT was given only the two that a learned potential, PET-OMat, chose after relaxing each itself. No value here is the potential's.", "The search can miss a real ferroelectric, as in our tests it did NaNO₂, which reverses by turning its groups.", "The remaining notes are on the crystal's structure and ground state.", "r²SCAN+U can choose the wrong magnetic order, or give one to a crystal that really has none.", "A U can give moments to a compound with one d electron that really has none, as it does the metal SrVO₃, and VO₂, whose ions really pair."], "caution": "Some of these results are doubtful; see the notes after them.", "values": {"spontaneous_polarisation_μC_per_cm2": null, "switching_barrier_upper_bound_meV_per_atom": null, "polar_well_depth_upper_bound_meV_per_atom": null, "ideal_switching_field_upper_bound_MV_per_cm": null}, "structure": {"cell": {"a": 4.957, "b": 7.979, "c": 7.265, "beta": 106.88}, "sites": [["V", "2a", 0.2124, 0, 0.2274], ["As", "2a", 0.2184, 0.2722, 0.5931], ["As", "2a", 0.4031, 0.6749, 0.009], ["O", "2a", 0.1099, 0.1698, 0.386], ["O", "2a", 0.0715, 0.8218, 0.3415], ["O", "2a", 0.156, 0.5277, 0.9537], ["O", "2a", 0.2818, 0.8677, 0.0233], ["O", "2a", 0.397, 0.1206, 0.7576], ["O", "2a", 0.3817, 0.1791, 0.1317], ["O", "2a", 0.4179, 0.4414, 0.594]], "relaxed_in": "r²SCAN+U (U = 1 eV on V)", "starting_structure": "a calculated one from the Open Quantum Materials Database"}, "ground_state": {"method": "r²SCAN+U", "program": "dft", "energy_above_hull_meV_per_atom": 7, "magnetic_order": "antiferromagnetic"}, "notes_on_the_results": {"notes": ["This run failed a check, so its figures are only in these notes, as calculated, and aren't given as values. The non-polar structure that was found is so distant that, without a firm path to it, it says little of the polar well.", "No polarisation or barrier is given. The reference is a non-polar structure halfway to the reversed crystal, but it came out with no gap, or one under 0.15 eV, which in a magnet may be a failing of the calculation. Each atom is taken straight to a nearby place of its kind in the reversed copy, so routes on which a group turns far, and most on which layers slide, aren't tried.", "Relaxed with its symmetry held, the reference has space group P222_1, and came out 221 meV per atom above the crystal.", "With its own axes and origin, it has a = 4.678 Å, b = 7.25 Å and c = 6.884 Å, with V at 2c (0, 0.1797, 0.25), As at 2a (0.508, 0, 0), As at 2b (0.5934, 0.5, 0), O at 2d (0.5, 0.5646, 0.25), O at 4e (0.1539, 0.3333, 0.4197), O at 4e (0.2402, 0.0231, 0.6797) and O at 4e (0.3014, 0.1893, 0.0415).", "Another reference, in space group P222_1, lies 292 meV per atom above the crystal. It gives no polarisation, since it came out with no gap, or one under 0.15 eV, which in a magnet may be a failing of the calculation.", "The calculations for the lowest reference didn't settle, so no depth is given for the polar well.", "The search found only far references, which take a large shear, or a shift of over 1.2 Å for some atom or 0.56 Å as a root mean square. A real crystal may well not switch by so long a route.", "With a U this crystal's electrons have several states, which weren't searched again in the reference. That could therefore lie lower, so its energy, the well's depth and the field aren't given as values. Where a reference slides back into the crystal, it is relaxed again from a symmetric filling of the orbitals, which can leave it tens of meV per atom too high."]}, "run_times": {"this_property": ["The learned potential PET-OMat, screening of polarisation-switching paths (40 atoms, 4 paths): 48 s on 4 vCPUs (AMD EPYC).", "r²SCAN+U relaxation, 8 runs (40 atoms): from 26 s (90 k-points, 2 steps) to 3.0 min (64 k-points, 9 steps) on 16 vCPUs, summing to 15 min.", "r²SCAN+U single point, 2 runs (40 atoms): 40 s (150 k-points) and 46 s (192 k-points) on 16 vCPUs (AMD EPYC).", "Together these used 4.4 vCPU-hours."]}}